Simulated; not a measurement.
{"formula": "CaNi5", "space_group": "P6/mmm", "property": "core-level shift in X-ray photoemission", "of": {"line": "Ni 2p", "reference": "NiAl, in space group 221"}, "method": {"name": "r²SCAN without spin–orbit coupling, with a core electron lifted to the Fermi level on one atom in a supercell of 36 atoms, and the valence electrons relaxed (ΔSCF). Our own script subtracts the reference crystal's result", "program": "VASP 6.6.1", "known_error": "Our only tests on magnets were ten lines of Fe, Co, Ni, NiO, Co₃Sn₂S₂, CuBi₂O₄ and VN (to which r²SCAN gives moments), of which divalent Cu's lay 1.5 eV below the measured one, and the others from 0.7 below to 0.4 above, while in ionic oxides without moments most lines were about 1 eV too high."}, "notes": ["The sites of Ni are numbered as the structure lists them, and a value without a site is the mean over its atoms.", "A positive shift is a higher binding energy than the reference's. The initial-state part is from the level's depth in the ground state, and the screening part is positive where the hole is screened less well than in the reference. Satellites, vibrations and surfaces are left out.", "The level's depth is from the crystal's own cell, and the screening part from two runs of the supercell with the same settings, with the hole and without. There the hole's atom is a species of its own, and the others may have softer PAW files.", "The reference was calculated at its measured structure.", "The remaining notes are on the crystal's structure and ground state.", "r²SCAN can give a metal moments that are too large, or that the real one lacks, and can choose the wrong order."], "values": {"binding_energy_from_the_fermi_level_eV": 852.02, "binding_energy_shift_eV": -0.78, "initial_state_part_eV": -0.28, "screening_part_eV": -0.5, "binding_energy_from_the_fermi_level_by_site_eV": {"Ni1": 851.91, "Ni2": 852.09}, "binding_energy_shift_by_site_eV": {"Ni1": -0.89, "Ni2": -0.71}, "initial_state_part_by_site_eV": {"Ni1": -0.41, "Ni2": -0.2}, "screening_part_by_site_eV": {"Ni1": -0.48, "Ni2": -0.51}, "counted_from": "the Fermi level", "reference_counted_from": "the Fermi level"}, "structure": {"cell": {"a": 4.885, "c": 3.887}, "sites": [["Ca", "1a", 0, 0, 0], ["Ni", "2c", "1/3", "2/3", 0], ["Ni", "3g", 0.5, 0, 0.5]], "relaxed_in": "r²SCAN", "starting_structure": "a calculated one from the Materials Project"}, "ground_state": {"method": "r²SCAN", "program": "our DFT code", "energy_above_hull_meV_per_atom": 1, "magnetic_order": "ferromagnetic"}, "notes_on_the_results": {"notes": ["The spins were started in the crystal's ferromagnetic order. The reference, NiAl, is calculated with no moments allowed, so any shift includes what the moments themselves do. The calculated moment on Ni, if it is real, would split the line into a multiplet. That is left out, since the level is averaged over both spins, so a spectrum's tallest peak may lie elsewhere. The hole changes its atom's valence moment from 0.6 to 0.0 μB at Ni1 and from 0.6 to 0.0 μB at Ni2. A real line then has satellites, and this is the energy of its best screened part."]}, "run_times": {"this_property": ["VASP, r²SCAN ground state with its core levels, 2 runs: 33 s (2 atoms, 8,788 k-points) and 2.1 min (6 atoms, 1,300 k-points, spin-polarised) on 16 vCPUs (Intel Xeon).", "VASP, r²SCAN ΔSCF core-level binding energy from a ground state and a core-hole run, 3 runs (4×4×4 k-mesh): from 3.7 min (32 atoms) to 34 min (36 atoms, spin-polarised) on 16 vCPUs (AMD EPYC), summing to 60 min.", "Together these used 17 vCPU-hours.", "Its runs, timed or not, include those on its reference."]}}